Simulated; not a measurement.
{"conductor": "WC (WC type)", "boundary": "(31-43) twin boundary", "disorientation_deg": 77, "series": ["The resistance of grain boundaries in WC (WC type): twins by 180° about the boundary's normal", "The resistance of the (31-43) twin boundary in WC type conductors"], "method": "Landauer transmission at zero bias between two semi-infinite perfect crystals, from plane-wave PAW DFT in our DFT code, in r²SCAN, PBEsol, LAK (the meta-GGA of Lebeda, Aschebrock and Kümmel) and PBEsol+SOC (with spin–orbit coupling), all on one structure. The junction's potential comes from a slab of 240 atoms, with about 25 Å or more of each crystal, k-points that span 57 Å or more, Fermi–Dirac occupations at 300 K and no search for lower electronic states. Each crystal's potential comes from a bulk run of its own. The plane waves fade out smoothly around 390 eV in r²SCAN, 390 eV in PBEsol, 570 eV in LAK and 390 eV in PBEsol+SOC. The conductance per area, G, is averaged over the electrons' energies at 300 K, with the atoms at rest, and is summed over 1,288 inequivalent k-points in r²SCAN, which the program refined. With G₁ and G₂ the perfect crystals' ballistic conductances, the specific resistance is 1/G − (1/G₁ + 1/G₂)/2, a formula that takes the arriving electrons' directions to be randomised. 1 fΩ m² is 10⁻¹⁵ Ω m². In r²SCAN, PBEsol, LAK and PBEsol+SOC we left out the program's second self-consistent run, at 300 K and on refined k-points.", "structure_found_by": "The clean boundary is flat, ordered and at 0 K. 1,465 trials on interatomic potentials, ranked by the learned potential PET-MAD, proposed its forms, at the crystal's own composition. r²SCAN relaxed the best in a periodic bicrystal, whose boundaries are about 12 Å apart, and this is the lowest that ended soundly, or the simplest that ties with it. It was then set between two perfect crystals at r²SCAN's lattice, which were held at the offset of that bicrystal's grains, and r²SCAN relaxed the 18 Å between them again, in a slab with about 7 Å or more of each.", "tests": "On 15 ordered grain boundaries in 11 conductors, 25 Å of each crystal in the slab changed the resistance by at most 0.5%. Relaxing a region about 10 Å thicker around each of those boundaries changed its resistance by at most 2%. As a second code, SIESTA with TBtrans repeated 200 of our smaller ordered boundaries in PBEsol, on the same structures and by the same formula. Of those, 95 had a guest, and 183 were drawn at random. It gave no result on 2 more. Our DFT code's whole resistance differed from SIESTA's by a median 1.3%, and by at most 20%.", "lab_check": "We found no usable measurement of the resistance of a boundary or fault in such a compound. On elemental metals' clean boundaries this method missed its lab check, as in earlier studies, since real polycrystals resisted up to several times as much.", "results": {"r²SCAN": {"specific_resistance_fOhm_m2": 10.7, "conductance_per_fOhm_m2": 0.06954, "perfect_crystal's_ballistic_conductance_per_fOhm_m2": 0.273, "percent_of_channels_reflected": 74.5, "program's_estimate_of_the_k_sum's_error_in_the_conductance_percent": 0.8}, "PBEsol": {"specific_resistance_fOhm_m2": 9.06, "conductance_per_fOhm_m2": 0.08113, "perfect_crystal's_ballistic_conductance_per_fOhm_m2": 0.306, "percent_of_channels_reflected": 73.5, "program's_estimate_of_the_k_sum's_error_in_the_conductance_percent": 0.8}, "LAK": {"specific_resistance_fOhm_m2": 12.7, "conductance_per_fOhm_m2": 0.05721, "perfect_crystal's_ballistic_conductance_per_fOhm_m2": 0.21, "percent_of_channels_reflected": 72.7, "program's_estimate_of_the_k_sum's_error_in_the_conductance_percent": 0.8}, "PBEsol+SOC": {"specific_resistance_fOhm_m2": 9.34, "conductance_per_fOhm_m2": 0.07731, "perfect_crystal's_ballistic_conductance_per_fOhm_m2": 0.278, "percent_of_channels_reflected": 72.2, "program's_estimate_of_the_k_sum's_error_in_the_conductance_percent": 0.8}}, "range_across_methods_as_percent_of_their_mean": 35.0, "resistivity_that_one_such_boundary_across_a_line_every_10_nm_would_add_uOhm_cm": {"r²SCAN": 107, "PBEsol": 90.6, "LAK": 127, "PBEsol+SOC": 93.4}, "copper_calculated_likewise": {"boundary": "Σ5 (210)[001] symmetric tilt boundary", "specific_resistance_fOhm_m2": {"r²SCAN": 0.142, "PBEsol": 0.14, "LAK": 0.146}, "this_boundary's_over_that": {"r²SCAN": 75, "PBEsol": 65, "LAK": 87}}, "the_boundary": {"about": "In r²SCAN, for the clean boundary in the periodic bicrystal. A bond joins unlike atoms within 2.75 Å. An atom is disturbed if its neighbours lie, as a root mean square, over a tenth of the shortest bond from their places in either grain.", "lattice_constants_A": [2.913, 2.913, 2.836], "energy_J_m2": 3.617, "excess_volume_A3_per_A2": 0.24, "repeat's_area_A2": 37.0, "the_boundary's_plane_is": "no mirror or glide plane", "disturbed_atoms_per_nm2": 43.2, "net_bonds_missing_per_nm2": 13.5, "shortest_distances_A": {"bicrystal": {"C–C": 1.47, "C–W": 2.12, "W–W": 2.57}, "bulk": {"C–C": 2.84, "C–W": 2.2, "W–W": 2.84}}}, "its_electrons": {"method": "r²SCAN", "percent_reflected_at_0.15_eV_below_the_Fermi_level_at_it_and_0.15_eV_above": [75, 75, 70], "least_and_most_Bader_charge_e": {"between_the_crystals": {"W": [0.98, 1.52], "C": [-1.49, -0.97]}, "in_the_lower_crystal": {"W": 1.49, "C": -1.49}}}, "structure": {"repeat_in_the_plane_A": [[4.0651, 0.0, 0.0], [-1.1523, 9.114, 0.0]], "lower_crystal": {"fills_the_heights_below_A": 2.939, "vectors_A": [[4.0651, 0.0, 0.0], [-1.1523, 9.114, 0.0], [-1.0435, 2.6606, 0.5623]], "atoms_A": [["W", 2.005, 5.638, 5.985], ["C", 1.016, 6.468, 7.766]]}, "atoms_between_A": [["W", 2.003, 1.447, 3.172], ["C", 2.996, 3.412, 3.264], ["W", 0.962, 4.109, 3.735], ["C", 1.952, 6.074, 3.829], ["W", -0.082, 6.77, 4.3], ["C", 0.908, 8.73, 4.393], ["W", 0.025, 0.311, 4.86], ["C", 1.017, 2.277, 4.948], ["W", 3.049, 2.975, 5.419], ["C", -0.029, 4.943, 5.513], ["W", 2.006, 5.643, 5.986], ["C", 2.994, 7.597, 6.089], ["W", 0.957, 8.292, 6.551], ["C", 3.103, 1.135, 6.636], ["W", 1.069, 1.833, 7.096], ["C", 2.058, 3.808, 7.187], ["W", 0.029, 4.517, 7.658], ["C", 1.022, 6.472, 7.782], ["W", 3.044, 7.176, 8.263], ["C", 1.122, 0.001, 8.351], ["W", 3.158, 0.683, 8.795], ["C", 0.074, 2.668, 8.839], ["W", 2.098, 3.367, 9.306], ["C", 3.111, 5.349, 9.446], ["W", 1.092, 6.026, 9.961], ["C", 2.069, 8.027, 10.031], ["C", 2.139, 1.566, 10.467], ["W", 0.047, 8.681, 10.579], ["W", 0.096, 2.198, 10.936], ["C", 1.084, 4.148, 11.038], ["W", 3.164, 4.894, 11.548], ["C", 0.206, 6.833, 11.888], ["C", 0.983, 0.763, 12.473], ["W", 2.068, 2.698, 12.502], ["W", 3.084, 0.125, 12.95], ["C", 1.044, 7.276, 13.008], ["W", 2.996, 6.533, 13.571], ["C", 2.095, 4.564, 13.609], ["W", -0.014, 3.845, 14.136], ["C", 3.044, 1.879, 14.24], ["W", 1.009, 1.199, 14.681], ["C", 2.89, 8.371, 14.724], ["W", 0.89, 7.664, 15.193], ["C", -0.081, 5.68, 15.32], ["W", 1.965, 4.998, 15.774], ["C", 0.972, 3.027, 15.894], ["W", 2.998, 2.332, 16.372], ["C", 1.993, 0.373, 16.443], ["W", 2.876, 8.792, 16.909], ["C", 1.891, 6.833, 16.993], ["W", -0.136, 6.137, 17.471], ["C", 2.94, 4.177, 17.567], ["W", 0.91, 3.474, 18.042], ["C", -0.086, 1.504, 18.136], ["W", 1.947, 0.811, 18.602], ["C", -0.197, 7.964, 18.69], ["W", 1.839, 7.268, 19.16], ["C", 0.852, 5.307, 19.253], ["W", 2.886, 4.608, 19.724], ["C", 1.895, 2.643, 19.82], ["W", -0.137, 1.945, 20.29], ["C", 1.784, 9.097, 20.382], ["W", -0.248, 8.4, 20.85], ["C", 2.828, 6.437, 20.941]], "upper_crystal": {"fills_the_heights_above_A": 21.177, "vectors_A": [[-4.0651, 0.0, 0.0], [1.1523, -9.114, 0.0], [1.0435, -2.6606, 0.5623]], "atoms_A": [["W", 0.908, 3.476, 18.038], ["C", 1.897, 2.646, 19.818]]}}, "run_times": ["r²SCAN relaxation between two leads, in our DFT code (112 atoms): 110 s on 32 vCPUs (AMD EPYC 9755).", "r²SCAN transmission in our DFT code (240 atoms): 8,797 s on 32 vCPUs (Intel Xeon).", "PBEsol transmission in our DFT code (240 atoms): 8,792 s on 32 vCPUs (Intel Xeon).", "LAK transmission in our DFT code, in which at least one calculation stopped for want of memory: 177 s on 32 vCPUs (AMD EPYC 9755).", "LAK transmission in our DFT code (240 atoms): 449 s on one H100.", "transmission in our DFT code, with no result as it ran out of memory: 229 s on one H100.", "PBEsol+SOC transmission in our DFT code, in which at least one calculation stopped for want of memory: 380 s on 32 vCPUs (AMD EPYC).", "PBEsol+SOC transmission in our DFT code (240 atoms): 2,471 s on one H100."]}